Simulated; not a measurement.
{"material": "amorphous Al₁O₁.₂₉N₀.₁₄ on Si₃Ge", "family": "amorphous insulators on silicon, germanium and other cubic channels", "design": {"channel": "Si3Ge", "host": "Al", "guest": "Al", "share": 0.1, "nitrogen": 0.1}, "what": "one periodic stack of amorphous Al₁O₁.₂₉N₀.₁₄ and Si₃Ge(001), with two interfaces", "formula": "Al58Ge24N10O88Si64", "method": "A stack is periodic, with two abrupt interfaces on Si₃Ge(001), and has no native oxide, interlayer, hydrogen or fixed charge. The insulator has just enough extra anions to take the electrons of the faces' cut bonds. The channel is an unstrained, ordered cell of eight atoms, and not a random alloy. The insulator was melted and quenched between the faces by the learned potential PET-MAD, with every mass set to 25 u, under restraints that keep the channel whole, its back bonds free of anions, the anions apart and the film unpolarised. Then r²SCAN relaxed it for up to about eight steps at one k-point, with the channel's inner planes held, and lined up the two sides by the potentials at their atoms. The insulator's edges are medians over 6 cells of the glass alone, which PET-MAD quenched and r²SCAN relaxed. They are from PBE0 with 1/ε∞ of exact exchange, in one snapshot of PET-MAD's zero-point and 300 K vibrations. The channel's edges are HSE06's at r²SCAN's lattice, with the valence edge raised as spin–orbit coupling raises r²SCAN's. The code is our DFT code, but for the channel's lattice and spin–orbit shift and the glass's ε∞, which are VASP's.", "check_against_measurements": {"summary": "This method failed its check, against internal photoemission from one group on 12 channels and photoemission from seven groups on silicon. Between channels, a change in the insulator's conduction edge over the channel's valence edge was 0.68 eV off (root mean square), where 0.5 was allowed and predicting no change gives 0.70. A change of insulator was 0.69 eV off for electrons, against 0.64, and 0.87 for holes, against 0.92. Without silica, both were about twice as far off as predicting no change. Against internal photoemission, the conduction edges of insulators other than silica lay 0.5 eV too low on silicon, on average, and 0.5 eV too high on germanium. Barriers for holes were 0.7 eV too high on average, and Al₂O₃'s and HfO₂'s on silicon 0.9 to 2.3 eV too high. Nine of the alloy channels weren't compared, SiGe among them. The channel's gap, which the barrier for electrons subtracts, is unchecked, as are the density, the permittivity and the bonds.", "properties": {}}, "caveats": ["The potential feels no long-range field, and it sets where the ions near the interface end up, and so the interface's dipole. Melting eight pairs again in r²SCAN moved their mean barriers by up to 0.7 eV, and the standard errors leave that out.", "A stack has a gap if r²SCAN gives it over 0.3 eV at its one k-point. The others are averaged in, and the mean is unsound if they are the majority.", "By our own rule, a cell is partly crystallised if its cations' strongest Bragg peak is over half a perfect crystal's. Glassy ones have 0.15 to 0.4 of it, and some lie between.", "The hybrid's gaps of these glasses can miss those of real films by about 2 eV either way. Silica's is 9.9 eV against a measured 8.9 (Afanas'ev and Stesmans, 2000)."], "against_photoemission": "This very pair wasn't compared. In the check's Al₂O₃ on Si, the insulator's conduction edge over the channel's valence edge is 1.37 eV below the median of 4 series of measurements (whose values span 0.6 eV), and the barrier for holes is 1.87 eV above the median of 6 series of measurements (whose values span 1.0 eV). Nitrogen moves the valence edge, and this design may miss by another amount.", "this_stack": {"electron_barrier_ev": null, "hole_barrier_ev": null, "r2scan_gap_at_one_k_point_ev": 0.242}, "mean_of_all_stacks": {"electron_barrier_ev": null, "hole_barrier_ev": null, "percent_with_a_gap": 80.0}, "partly_crystallised": false, "strongest_bragg_peak_of_the_cations": 0.22, "mean_atom_of_the_channel_faces": {"bonds_to_insulator_anions": 1.812, "bonds_to_insulator_cations": 0.062, "bonds_along_the_face": 0.125, "share_with_under_four_bonds": 0.125}, "largest_force_left_ev_angstrom": 0.022, "quench_ps": 13.8, "structure_from_learned_potential": {"lattice_angstrom": [[10.99, 0.0, 0.0], [0.0, 10.99, 0.0], [0.0, 0.0, 31.753]], "sites_fractional": [["Si", 0.0287, 0.0328, 0.4345], ["Si", 0.2542, 0.2206, 0.4306], ["Si", 0.9807, 0.504, 0.4301], ["Si", 0.2903, 0.7783, 0.4305], ["Si", 0.4389, 0.9433, 0.4327], ["Si", 0.7977, 0.2799, 0.4377], ["Si", 0.5501, 0.5321, 0.4347], ["Si", 0.7445, 0.7454, 0.4339], ["Ge", 0.1321, 0.3786, 0.394], ["Si", 0.3854, 0.1129, 0.3871], ["Ge", 0.1262, 0.8731, 0.3923], ["Si", 0.3918, 0.6272, 0.391], ["Ge", 0.6383, 0.3719, 0.3925], ["Si", 0.8869, 0.1351, 0.3909], ["Ge", 0.6192, 0.8766, 0.3929], ["Si", 0.874, 0.6361, 0.3859], ["Si", 0.0075, 0.2554, 0.3465], ["Ge", 0.2478, 0.999, 0.3449], ["Si", 0.0032, 0.7544, 0.3457], ["Ge", 0.2571, 0.5037, 0.3483], ["Si", 0.5058, 0.2516, 0.3477], ["Ge", 0.752, 0.006, 0.3493], ["Si", 0.5037, 0.7526, 0.3455], ["Ge", 0.7516, 0.5021, 0.3453], ["Si", 0.1236, 0.1264, 0.3029], ["Si", 0.3764, 0.3736, 0.3029], ["Si", 0.1236, 0.6264, 0.3029], ["Si", 0.3764, 0.8736, 0.3029], ["Si", 0.6236, 0.1264, 0.3029], ["Si", 0.8764, 0.3736, 0.3029], ["Si", 0.6236, 0.6264, 0.3029], ["Si", 0.8764, 0.8736, 0.3029], ["Si", 0.9986, 0.0014, 0.2605], ["Si", 0.2514, 0.2486, 0.2605], ["Si", 0.9986, 0.5014, 0.2605], ["Si", 0.2514, 0.7486, 0.2605], ["Si", 0.4986, 0.0014, 0.2605], ["Si", 0.7514, 0.2486, 0.2605], ["Si", 0.4986, 0.5014, 0.2605], ["Si", 0.7514, 0.7486, 0.2605], ["Ge", 0.1236, 0.3736, 0.2173], ["Si", 0.3764, 0.1264, 0.2173], ["Ge", 0.1236, 0.8736, 0.2173], ["Si", 0.3764, 0.6264, 0.2173], ["Ge", 0.6236, 0.3736, 0.2173], ["Si", 0.8764, 0.1264, 0.2173], ["Ge", 0.6236, 0.8736, 0.2173], ["Si", 0.8764, 0.6264, 0.2173], ["Si", 0.9986, 0.2486, 0.1731], ["Ge", 0.2514, 0.0014, 0.1731], ["Si", 0.9986, 0.7486, 0.1731], ["Ge", 0.2514, 0.5014, 0.1731], ["Si", 0.4986, 0.2486, 0.1731], ["Ge", 0.7514, 0.0014, 0.1731], ["Si", 0.4986, 0.7486, 0.1731], ["Ge", 0.7514, 0.5014, 0.1731], ["Si", 0.1236, 0.1264, 0.1298], ["Si", 0.3764, 0.3736, 0.1298], ["Si", 0.1236, 0.6264, 0.1298], ["Si", 0.3764, 0.8736, 0.1298], ["Si", 0.6236, 0.1264, 0.1298], ["Si", 0.8764, 0.3736, 0.1298], ["Si", 0.6236, 0.6264, 0.1298], ["Si", 0.8764, 0.8736, 0.1298], ["Si", 0.0037, 0.9987, 0.085], ["Si", 0.2503, 0.2512, 0.0849], ["Si", 0.9966, 0.4978, 0.0858], ["Si", 0.2544, 0.7457, 0.0883], ["Si", 0.4984, 0.0035, 0.0884], ["Si", 0.7598, 0.2464, 0.0836], ["Si", 0.4949, 0.5023, 0.0876], ["Si", 0.7556, 0.7459, 0.0885], ["Ge", 0.1288, 0.3817, 0.0405], ["Si", 0.3828, 0.1288, 0.0422], ["Ge", 0.1267, 0.8591, 0.0424], ["Si", 0.3703, 0.6247, 0.0434], ["Ge", 0.6063, 0.3634, 0.0455], ["Si", 0.8988, 0.123, 0.0364], ["Ge", 0.6264, 0.8727, 0.0497], ["Si", 0.8702, 0.6212, 0.0425], ["Si", 0.0555, 0.2371, 0.9893], ["Ge", 0.308, 0.9428, 0.0045], ["Si", 0.0044, 0.7301, 0.9981], ["Ge", 0.2316, 0.5263, 0.9881], ["Si", 0.5065, 0.2037, 0.9851], ["Ge", 0.7311, 0.0083, 0.0], ["Si", 0.5087, 0.7456, 0.005], ["Ge", 0.7034, 0.5198, 0.0014], ["O", 0.2993, 0.6238, 0.6856], ["O", 0.2516, 0.529, 0.6081], ["Al", 0.964, 0.2957, 0.5884], ["O", 0.4422, 0.1092, 0.9475], ["O", 0.638, 0.1451, 0.9936], ["Al", 0.9403, 0.8734, 0.8498], ["Al", 0.8578, 0.663, 0.6496], ["Al", 0.345, 0.0985, 0.7942], ["O", 0.8772, 0.424, 0.8799], ["O", 0.7402, 0.42, 0.7481], ["Al", 0.8046, 0.5446, 0.7719], ["Al", 0.3884, 0.6233, 0.8084], ["Al", 0.5126, 0.903, 0.6628], ["Al", 0.1266, 0.5007, 0.7921], ["Al", 0.3729, 0.5883, 0.6377], ["O", 0.1273, 0.5812, 0.5473], ["N", 0.5241, 0.721, 0.8304], ["Al", 0.9505, 0.3707, 0.8317], ["O", 0.1411, 0.2366, 0.7137], ["O", 0.9116, 0.415, 0.5519], ["Al", 0.2739, 0.2713, 0.7387], ["O", 0.4768, 0.1253, 0.5553], ["Al", 0.6933, 0.8092, 0.7194], ["O", 0.1811, 0.1869, 0.9676], ["Al", 0.1651, 0.1769, 0.6096], ["O", 0.631, 0.955, 0.6962], ["Al", 0.3723, 0.1033, 0.5123], ["Al", 0.2868, 0.1502, 0.9275], ["N", 0.3449, 0.9135, 0.6656], ["O", 0.1031, 0.6362, 0.9787], ["Al", 0.3744, 0.7442, 0.7162], ["O", 0.5322, 0.2595, 0.8705], ["O", 0.9596, 0.6159, 0.6064], ["N", 0.8774, 0.4104, 0.4522], ["Al", 0.012, 0.1814, 0.6898], ["O", 0.725, 0.7409, 0.6684], ["Al", 0.4232, 0.2454, 0.5885], ["Al", 0.2664, 0.9054, 0.615], ["Al", 0.6668, 0.6448, 0.5139], ["O", 0.8828, 0.0708, 0.6819], ["O", 0.2239, 0.6326, 0.8082], ["Al", 0.2084, 0.9557, 0.8611], ["N", 0.7664, 0.2363, 0.4874], ["Al", 0.642, 0.0363, 0.7831], ["O", 0.4376, 0.4837, 0.8343], ["O", 0.7426, 0.9865, 0.5435], ["Al", 0.3048, 0.8817, 0.5131], ["Al", 0.6927, 0.7362, 0.8033], ["Al", 0.1865, 0.7928, 0.7969], ["O", 0.0987, 0.8477, 0.8464], ["Al", 0.3377, 0.506, 0.7232], ["O", 0.8024, 0.7046, 0.5418], ["Al", 0.6934, 0.2694, 0.6214], ["O", 0.3556, 0.2609, 0.7963], ["Al", 0.6108, 0.6447, 0.6474], ["O", 0.7489, 0.4487, 0.9524], ["O", 0.731, 0.5829, 0.6155], ["O", 0.7322, 0.6778, 0.7517], ["O", 0.531, 0.3149, 0.6198], ["O", 0.2184, 0.0307, 0.5228], ["O", 0.283, 0.2592, 0.883], ["O", 0.3153, 0.1791, 0.6196], ["Al", 0.0533, 0.0346, 0.5315], ["O", 0.9783, 0.8953, 0.5513], ["O", 0.552, 0.7366, 0.5315], ["O", 0.8065, 0.8262, 0.4707], ["O", 0.7005, 0.1402, 0.7433], ["O", 0.1368, 0.0081, 0.6017], ["O", 0.0594, 0.7849, 0.765], ["O", 0.6011, 0.6446, 0.9829], ["Al", 0.6265, 0.1259, 0.8746], ["Al", 0.889, 0.2749, 0.9076], ["O", 0.3674, 0.3571, 0.5529], ["Al", 0.5251, 0.958, 0.9394], ["Al", 0.7819, 0.5379, 0.9053], ["O", 0.6763, 0.3295, 0.6774], ["O", 0.1431, 0.1283, 0.4413], ["Al", 0.2523, 0.9724, 0.7113], ["O", 0.2218, 0.4392, 0.7524], ["Al", 0.4766, 0.8859, 0.8379], ["N", 0.6873, 0.9334, 0.951], ["O", 0.4875, 0.0256, 0.8034], ["O", 0.9258, 0.8173, 0.9688], ["O", 0.0488, 0.5952, 0.4616], ["O", 0.73, 0.2239, 0.9062], ["O", 0.5064, 0.524, 0.6632], ["Al", 0.7237, 0.0821, 0.6888], ["O", 0.8522, 0.8707, 0.7254], ["O", 0.2456, 0.4667, 0.4989], ["O", 0.0324, 0.2144, 0.6353], ["N", 0.984, 0.2058, 0.866], ["O", 0.9536, 0.1538, 0.5522], ["O", 0.1583, 0.7792, 0.6098], ["O", 0.7952, 0.6913, 0.9073], ["Al", 0.6295, 0.0545, 0.5834], ["O", 0.4119, 0.6179, 0.7537], ["N", 0.2521, 0.7525, 0.4824], ["O", 0.9598, 0.285, 0.9555], ["O", 0.348, 0.8656, 0.5673], ["Al", 0.8273, 0.4019, 0.6801], ["N", 0.4298, 0.8584, 0.975], ["O", 0.1183, 0.3735, 0.8276], ["O", 0.9389, 0.8312, 0.6447], ["O", 0.8401, 0.3416, 0.6247], ["Al", 0.1462, 0.2275, 0.8521], ["O", 0.7173, 0.5728, 0.82], ["Al", 0.8133, 0.8375, 0.9292], ["O", 0.5219, 0.7621, 0.6945], ["O", 0.3366, 0.2352, 0.4775], ["O", 0.2855, 0.8437, 0.7478], ["Al", 0.0306, 0.8774, 0.6032], ["O", 0.5119, 0.3262, 0.957], ["O", 0.4771, 0.691, 0.6147], ["Al", 0.6212, 0.3472, 0.9177], ["Al", 0.1705, 0.611, 0.4952], ["Al", 0.7993, 0.1383, 0.5311], ["Al", 0.2179, 0.4376, 0.5579], ["O", 0.098, 0.9917, 0.6963], ["Al", 0.5801, 0.5634, 0.8474], ["Al", 0.9535, 0.9286, 0.6885], ["O", 0.5621, 0.9176, 0.6069], ["Al", 0.9217, 0.8512, 0.7735], ["Al", 0.1173, 0.6284, 0.5988], ["O", 0.8717, 0.2593, 0.7989], ["O", 0.9591, 0.5036, 0.7929], ["Al", 0.5235, 0.3685, 0.6728], ["Al", 0.3783, 0.3839, 0.4981], ["O", 0.3166, 0.8701, 0.8312], ["N", 0.6517, 0.6352, 0.4548], ["O", 0.4934, 0.4573, 0.474], ["O", 0.8488, 0.7782, 0.8173], ["O", 0.6277, 0.4883, 0.8913], ["O", 0.3149, 0.0992, 0.7401], ["Al", 0.8824, 0.1213, 0.8296], ["O", 0.1306, 0.3088, 0.5741], ["O", 0.7167, 0.0915, 0.83], ["O", 0.7042, 0.2021, 0.5699], ["O", 0.9348, 0.9878, 0.8056], ["O", 0.6665, 0.1141, 0.6377], ["Al", 0.7942, 0.2748, 0.7516], ["O", 0.3957, 0.3574, 0.7078], ["O", 0.2098, 0.0891, 0.827], ["O", 0.6578, 0.8798, 0.7755], ["O", 0.981, 0.0122, 0.482], ["Al", 0.8143, 0.3914, 0.5075], ["Al", 0.8307, 0.5581, 0.5714], ["Al", 0.4013, 0.3232, 0.8465], ["N", 0.4228, 0.9712, 0.4842], ["Al", 0.833, 0.8554, 0.5252], ["O", 0.8823, 0.5474, 0.6863], ["O", 0.8989, 0.2845, 0.7096], ["O", 0.7147, 0.4992, 0.5303], ["Al", 0.4951, 0.8011, 0.5751], ["O", 0.5353, 0.979, 0.8823], ["O", 0.8753, 0.9372, 0.8918], ["O", 0.2462, 0.0088, 0.9092]]}, "structure_after_r2scan": {"lattice_angstrom": [[10.99, 0.0, 0.0], [0.0, 10.99, 0.0], [0.0, 0.0, 31.753]], "sites_fractional": [["Si", 0.0214, 0.0324, 0.4347], ["Si", 0.2455, 0.2196, 0.4316], ["Si", 0.9713, 0.502, 0.4319], ["Si", 0.2821, 0.7775, 0.4323], ["Si", 0.4286, 0.9434, 0.4349], ["Si", 0.7879, 0.2767, 0.4389], ["Si", 0.538, 0.5302, 0.4361], ["Si", 0.7344, 0.7429, 0.4356], ["Ge", 0.1272, 0.3799, 0.3945], ["Si", 0.3809, 0.1137, 0.3883], ["Ge", 0.1202, 0.8717, 0.393], ["Si", 0.3847, 0.6281, 0.3919], ["Ge", 0.6303, 0.3715, 0.3932], ["Si", 0.8799, 0.1346, 0.3911], ["Ge", 0.6127, 0.8798, 0.3939], ["Si", 0.8675, 0.6358, 0.3868], ["Si", 0.0046, 0.2537, 0.3475], ["Ge", 0.2457, 0.9974, 0.3459], ["Si", 0.999, 0.7519, 0.3462], ["Ge", 0.2552, 0.5028, 0.3483], ["Si", 0.5022, 0.2489, 0.3478], ["Ge", 0.7493, 0.0033, 0.3492], ["Si", 0.5016, 0.7509, 0.3467], ["Ge", 0.7482, 0.4999, 0.3462], ["Si", 0.1236, 0.1264, 0.3029], ["Si", 0.3764, 0.3736, 0.3029], ["Si", 0.1236, 0.6264, 0.3029], ["Si", 0.3764, 0.8736, 0.3029], ["Si", 0.6236, 0.1264, 0.3029], ["Si", 0.8764, 0.3736, 0.3029], ["Si", 0.6236, 0.6264, 0.3029], ["Si", 0.8764, 0.8736, 0.3029], ["Si", 0.9986, 0.0014, 0.2605], ["Si", 0.2514, 0.2486, 0.2605], ["Si", 0.9986, 0.5014, 0.2605], ["Si", 0.2514, 0.7486, 0.2605], ["Si", 0.4986, 0.0014, 0.2605], ["Si", 0.7514, 0.2486, 0.2605], ["Si", 0.4986, 0.5014, 0.2605], ["Si", 0.7514, 0.7486, 0.2605], ["Ge", 0.1236, 0.3736, 0.2173], ["Si", 0.3764, 0.1264, 0.2173], ["Ge", 0.1236, 0.8736, 0.2173], ["Si", 0.3764, 0.6264, 0.2173], ["Ge", 0.6236, 0.3736, 0.2173], ["Si", 0.8764, 0.1264, 0.2173], ["Ge", 0.6236, 0.8736, 0.2173], ["Si", 0.8764, 0.6264, 0.2173], ["Si", 0.9986, 0.2486, 0.1731], ["Ge", 0.2514, 0.0014, 0.1731], ["Si", 0.9986, 0.7486, 0.1731], ["Ge", 0.2514, 0.5014, 0.1731], ["Si", 0.4986, 0.2486, 0.1731], ["Ge", 0.7514, 0.0014, 0.1731], ["Si", 0.4986, 0.7486, 0.1731], ["Ge", 0.7514, 0.5014, 0.1731], ["Si", 0.1236, 0.1264, 0.1298], ["Si", 0.3764, 0.3736, 0.1298], ["Si", 0.1236, 0.6264, 0.1298], ["Si", 0.3764, 0.8736, 0.1298], ["Si", 0.6236, 0.1264, 0.1298], ["Si", 0.8764, 0.3736, 0.1298], ["Si", 0.6236, 0.6264, 0.1298], ["Si", 0.8764, 0.8736, 0.1298], ["Si", 0.0027, 0.9994, 0.0854], ["Si", 0.244, 0.2551, 0.0854], ["Si", 0.9977, 0.496, 0.0855], ["Si", 0.2545, 0.7447, 0.0885], ["Si", 0.4965, 0.0033, 0.089], ["Si", 0.764, 0.2396, 0.0838], ["Si", 0.4887, 0.504, 0.0869], ["Si", 0.7541, 0.7464, 0.0893], ["Ge", 0.1297, 0.3865, 0.0383], ["Si", 0.3729, 0.1284, 0.0445], ["Ge", 0.1238, 0.8599, 0.0437], ["Si", 0.3617, 0.6212, 0.042], ["Ge", 0.6379, 0.3899, 0.0501], ["Si", 0.8972, 0.1201, 0.0352], ["Ge", 0.6243, 0.8712, 0.0506], ["Si", 0.8714, 0.6248, 0.0439], ["Si", 0.0445, 0.2381, 0.991], ["Ge", 0.3033, 0.9438, 0.0074], ["Si", 0.0023, 0.7334, 0.9991], ["Ge", 0.2287, 0.53, 0.984], ["Si", 0.4936, 0.1956, 0.9877], ["Ge", 0.7246, 0.0083, 0.0022], ["Si", 0.5022, 0.746, 0.0075], ["Ge", 0.7103, 0.5354, 0.9982], ["O", 0.2798, 0.6223, 0.6878], ["O", 0.2323, 0.5283, 0.6099], ["Al", 0.9464, 0.2928, 0.5882], ["O", 0.4323, 0.1098, 0.9487], ["O", 0.6236, 0.1426, 0.0016], ["Al", 0.9247, 0.8729, 0.8509], ["Al", 0.8376, 0.6632, 0.6502], ["Al", 0.3254, 0.0982, 0.7954], ["O", 0.8581, 0.4194, 0.8791], ["O", 0.7031, 0.4139, 0.7607], ["Al", 0.7792, 0.5395, 0.7783], ["Al", 0.3664, 0.6232, 0.8111], ["Al", 0.4936, 0.8962, 0.6656], ["Al", 0.1046, 0.5, 0.7939], ["Al", 0.3523, 0.5888, 0.6397], ["O", 0.1105, 0.5817, 0.5487], ["N", 0.5046, 0.7179, 0.833], ["Al", 0.933, 0.3627, 0.8317], ["O", 0.1155, 0.2315, 0.7161], ["O", 0.8964, 0.4136, 0.5524], ["Al", 0.2501, 0.2695, 0.7396], ["O", 0.454, 0.1225, 0.5585], ["Al", 0.6677, 0.8009, 0.7217], ["O", 0.1705, 0.1843, 0.9699], ["Al", 0.1448, 0.1753, 0.6121], ["O", 0.6141, 0.9505, 0.6977], ["Al", 0.3535, 0.1033, 0.5142], ["Al", 0.2721, 0.1473, 0.9288], ["N", 0.3261, 0.9076, 0.6681], ["O", 0.0983, 0.6406, 0.978], ["Al", 0.3521, 0.7433, 0.7189], ["O", 0.5128, 0.2597, 0.8744], ["O", 0.9408, 0.614, 0.6075], ["N", 0.8681, 0.4067, 0.4529], ["Al", 0.9848, 0.1887, 0.691], ["O", 0.7001, 0.7312, 0.6704], ["Al", 0.4015, 0.2438, 0.591], ["Al", 0.2467, 0.9022, 0.6175], ["Al", 0.6505, 0.6433, 0.5153], ["O", 0.8654, 0.0703, 0.6863], ["O", 0.2022, 0.6295, 0.8112], ["Al", 0.194, 0.9522, 0.8629], ["N", 0.7512, 0.2348, 0.4883], ["Al", 0.6228, 0.0365, 0.7849], ["O", 0.4162, 0.4826, 0.8369], ["O", 0.7237, 0.9839, 0.5452], ["Al", 0.2884, 0.8814, 0.5149], ["Al", 0.6722, 0.7369, 0.8075], ["Al", 0.1643, 0.7891, 0.7983], ["O", 0.0825, 0.8469, 0.8476], ["Al", 0.3145, 0.5044, 0.7256], ["O", 0.7852, 0.7032, 0.5437], ["Al", 0.6729, 0.2677, 0.6225], ["O", 0.3355, 0.2599, 0.7985], ["Al", 0.5936, 0.6345, 0.6461], ["O", 0.7415, 0.453, 0.9511], ["O", 0.7142, 0.5772, 0.6154], ["O", 0.7091, 0.6724, 0.7568], ["O", 0.5111, 0.3096, 0.6225], ["O", 0.2011, 0.0299, 0.5249], ["O", 0.2647, 0.2572, 0.885], ["O", 0.2936, 0.1842, 0.6236], ["Al", 0.0355, 0.0334, 0.5319], ["O", 0.9601, 0.8955, 0.5528], ["O", 0.535, 0.7318, 0.5342], ["O", 0.7923, 0.8244, 0.4729], ["O", 0.6801, 0.1387, 0.7446], ["O", 0.1184, 0.0069, 0.6048], ["O", 0.035, 0.7721, 0.7682], ["O", 0.5954, 0.6479, 0.984], ["Al", 0.6107, 0.1281, 0.8764], ["Al", 0.8735, 0.2746, 0.9089], ["O", 0.3504, 0.3564, 0.555], ["Al", 0.5176, 0.9564, 0.9405], ["Al", 0.764, 0.5404, 0.9004], ["O", 0.6584, 0.3379, 0.6789], ["O", 0.1363, 0.1262, 0.4425], ["Al", 0.2318, 0.9678, 0.7132], ["O", 0.1977, 0.4363, 0.7538], ["Al", 0.4601, 0.8848, 0.8387], ["N", 0.6797, 0.9385, 0.9526], ["O", 0.4682, 0.0274, 0.8052], ["O", 0.917, 0.8195, 0.9715], ["O", 0.0345, 0.5944, 0.4638], ["O", 0.713, 0.2243, 0.9093], ["O", 0.486, 0.5214, 0.6637], ["Al", 0.7052, 0.0773, 0.6909], ["O", 0.8297, 0.8631, 0.7266], ["O", 0.2316, 0.4671, 0.5009], ["O", 0.0102, 0.2137, 0.6365], ["N", 0.9657, 0.2034, 0.8667], ["O", 0.9339, 0.1511, 0.5532], ["O", 0.1366, 0.7778, 0.6124], ["O", 0.7827, 0.6915, 0.9108], ["Al", 0.6104, 0.0522, 0.5858], ["O", 0.3872, 0.6154, 0.7565], ["N", 0.2406, 0.7512, 0.484], ["O", 0.9506, 0.2852, 0.956], ["O", 0.3284, 0.8622, 0.5695], ["Al", 0.8106, 0.4031, 0.6764], ["N", 0.4253, 0.8617, 0.9783], ["O", 0.1001, 0.3713, 0.829], ["O", 0.9126, 0.8314, 0.6452], ["O", 0.8203, 0.3379, 0.6238], ["Al", 0.1286, 0.2254, 0.8531], ["O", 0.704, 0.577, 0.829], ["Al", 0.805, 0.8389, 0.9312], ["O", 0.5016, 0.764, 0.7015], ["O", 0.3222, 0.2355, 0.4792], ["O", 0.2619, 0.8411, 0.7507], ["Al", 0.0105, 0.8779, 0.605], ["O", 0.5113, 0.3269, 0.9657], ["O", 0.4586, 0.6931, 0.6179], ["Al", 0.6073, 0.349, 0.9215], ["Al", 0.157, 0.6112, 0.4968], ["Al", 0.7785, 0.1365, 0.5323], ["Al", 0.2001, 0.4369, 0.5592], ["O", 0.0794, 0.9743, 0.6984], ["Al", 0.5565, 0.5622, 0.8504], ["Al", 0.9326, 0.9247, 0.6905], ["O", 0.5438, 0.9162, 0.6092], ["Al", 0.8995, 0.8436, 0.7747], ["Al", 0.0984, 0.6272, 0.6002], ["O", 0.8611, 0.2515, 0.7972], ["O", 0.9369, 0.4991, 0.7951], ["Al", 0.5028, 0.367, 0.6749], ["Al", 0.364, 0.3842, 0.5001], ["O", 0.301, 0.8661, 0.8333], ["N", 0.6402, 0.6334, 0.4557], ["O", 0.4794, 0.456, 0.4752], ["O", 0.828, 0.7786, 0.8204], ["O", 0.6039, 0.489, 0.8948], ["O", 0.2925, 0.0978, 0.7416], ["Al", 0.8667, 0.1185, 0.8293], ["O", 0.1127, 0.3075, 0.5758], ["O", 0.6996, 0.0936, 0.8315], ["O", 0.6824, 0.1986, 0.5711], ["O", 0.9167, 0.9833, 0.806], ["O", 0.6509, 0.1136, 0.6402], ["Al", 0.7699, 0.2769, 0.7529], ["O", 0.3739, 0.3567, 0.7097], ["O", 0.1926, 0.0864, 0.8291], ["O", 0.6369, 0.879, 0.7792], ["O", 0.971, 0.0106, 0.4818], ["Al", 0.8, 0.3897, 0.5079], ["Al", 0.8154, 0.5553, 0.5716], ["Al", 0.3829, 0.3216, 0.8484], ["N", 0.4065, 0.9721, 0.4863], ["Al", 0.8153, 0.8537, 0.5273], ["O", 0.8623, 0.5465, 0.6866], ["O", 0.8733, 0.2928, 0.7105], ["O", 0.7001, 0.4976, 0.5306], ["Al", 0.4765, 0.8005, 0.577], ["O", 0.5224, 0.9771, 0.8836], ["O", 0.8674, 0.9373, 0.894], ["O", 0.2338, 0.0053, 0.911]]}, "definitions": "The barrier for holes is the channel's valence edge less the insulator's, and that for electrons is the insulator's conduction edge less the channel's. By our own rule, the glass's valence edge passes over one filled level for every 20 anions, which in oxides usually puts it 0.2 to 0.7 eV under the highest, and with nitrogen can put it further. Its conduction edge passes over up to as many empty levels that are spread over fewer than ten atoms.", "notes_on_the_results": {"why_null": "On silicon, melts by this potential put the conduction edges of Al₂O₃, AlN and ZrO₂ 0.9 to 1.7 eV below those from internal photoemission. Si₃Ge wasn't compared, but its faces are mostly silicon, so its barriers are left null too where the cations are mostly Al or mostly Zr."}, "run_times": ["r²SCAN and HSE06 on the channel's crystal in our DFT code (8 atoms): 120 s on 16 vCPUs (Intel Xeon).", "melt, quench and vibrations of the glass with PET-MAD, 6 runs (124 atoms): 1,336 to 3,092 s each on 4 vCPUs (AMD EPYC, Intel Xeon).", "r²SCAN relaxation of the glass in our DFT code, 6 runs (124 atoms): 96 to 401 s each on 16 vCPUs (AMD EPYC, Intel Xeon).", "levels of the glass in our DFT code, once with HSE06 and twice with dielectric-dependent PBE0, 6 runs (124 atoms): 102 to 258 s each on 16 vCPUs (AMD EPYC, Intel Xeon).", "melt and quench of the insulator on the channel with PET-MAD, 10 runs (244 atoms): 1,155 to 2,596 s each on 16 vCPUs (AMD EPYC).", "r²SCAN relaxation of the stack in our DFT code, 10 runs (244 atoms): 117 to 360 s each on 16 vCPUs (AMD EPYC, Intel Xeon)."]}